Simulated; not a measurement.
{"formula": "Cs2PbNp3S8", "space_group": "R3m", "property": "orbital make-up of the electronic states", "method": {"name": "r²SCAN+rVV10, with Löwdin's projections of the states", "program": "our DFT code", "known_error": "In our tests on 61 crystals, our DFT code and VASP agreed within 0.05 eV on a centre and 1 point on a share nine times in ten, but another choice of orbitals often changes a share by 10 to 60% of itself, and typically moves a centre by 0.1 eV, or by 0.3 for an early metal's d and 0.7 for a metal's p."}, "notes": ["Our DFT code projects the states on free atoms' orbitals, made orthogonal by Löwdin's method, and our own script averages over energy, so counts and shares are approximate.", "A shell's centre is the mean energy of the middle 80% of its filled states, over all its element's atoms, and its marks are the means around their 10% and 90% points. Its count includes its share of the bonds, so a formally empty shell has one too.", "Energies are from the valence-band top, and states are counted down to −12 eV, or −17 for Cs 5p, Pb 6s, Pb 6p, Np 6d and S 3p. A shell may have gaps between its marks, so its centre is a mean and needn't be a level. Weight in a distant band can pull a mark far out, and the centre too.", "In reality the 5f states of Np are much changed by spin–orbit coupling and by correlation, which are left out, so their figures are only a rough guide.", "The shares of the highest filled and the lowest empty state are means over any states that are degenerate with them. Those within 0.3 eV can differ, since a flatter band nearby can outweigh that state.", "The rest of the states lies in shells that aren't named, such as most elements' outer s, or in no orbital, as between the atoms. Most metals' empty p shells aren't projected on, so their neighbours' counts and shares take in part of that weight.", "The empty d shell of Cs isn't projected on, so the other atoms' shares take in part of that weight.", "The d shell of Np is wide enough to take in part of the neighbours' states, so its weight in the filled states can be too high.", "These states are calculated without spin–orbit coupling, which would split Cs 5p and Pb 6p.", "The remaining notes are on the crystal's structure and ground state.", "A partly filled 5f shell has several states in r²SCAN, and a calculation can end in one that is up to 0.1 eV per atom above the lowest, with another gap and another ranking of the magnetic orders.", "The ground state's moments on neptunium are the spins alone, without the orbital moments that spin–orbit coupling brings. The real moments on neptunium, and their order, may be quite different, or they may vanish.", "r²SCAN puts the filled 5f levels of neptunium too high and the empty ones too low, so the real gap may be much wider than r²SCAN's.", "With spin–orbit coupling a gap in r²SCAN+rVV10 is usually too narrow, so it needn't be nearer the real one than the gap without.", "r²SCAN+rVV10 can choose the wrong magnetic order, or give one to a crystal that really has none."], "structure": {"cell": {"a": 8.105, "c": 25.029}, "sites": [["Cs", "3a", 0, 0, 0], ["Cs", "3a", 0, 0, 0.3565], ["Pb", "3a", 0, 0, 0.6007], ["Np", "9b", 0.1686, 0.8314, 0.8299], ["S", "3a", 0, 0, 0.2217], ["S", "3a", 0, 0, 0.7743], ["S", "9b", 0.1536, 0.8464, 0.1087], ["S", "9b", 0.1749, 0.8251, 0.5572]], "relaxed_in": "r²SCAN+rVV10", "starting_structure": "a calculated one from the Alexandria database"}, "values": {"filled_shells": {"Cs 5p": {"electrons_per_atom": 6.0, "centre_eV": -8.0, "lower_mark_eV": -8.2, "upper_mark_eV": -7.7}, "Pb 6s": {"electrons_per_atom": 1.9, "centre_eV": -7.3, "lower_mark_eV": -10.6, "upper_mark_eV": -2.2}, "Pb 6p": {"electrons_per_atom": 1.6, "centre_eV": null, "lower_mark_eV": null, "upper_mark_eV": -0.8}, "Np 6d": {"electrons_per_atom": 2.3, "centre_eV": null, "lower_mark_eV": null, "upper_mark_eV": -1.5}, "Np 5f": {"electrons_per_atom": 3.9, "centre_eV": -0.75, "lower_mark_eV": -1.9, "upper_mark_eV": -0.1}, "S 3p": {"electrons_per_atom": 4.6, "centre_eV": -1.95, "lower_mark_eV": -3.2, "upper_mark_eV": -0.8}}, "shares_within_0.3_eV_of_the_valence_band_top_percent": {"Np 5f": 68, "S 3p": 27, "Np 6d": 2, "Pb 6p": 1, "the rest": 2}, "shares_within_0.3_eV_of_the_conduction_band_bottom_percent": {"Np 5f": 85, "S 3p": 7, "Np 6d": 4, "Pb 6p": 2, "the rest": 3}, "shares_of_the_highest_filled_state_percent": {"Np 5f": 61, "S 3p": 33, "Np 6d": 2, "Pb 6p": 2, "the rest": 2}, "shares_of_the_lowest_empty_state_percent": {"Np 5f": 86, "Pb 6p": 5, "S 3p": 2, "Np 6d": 2, "the rest": 3}}, "ground_state": {"method": "r²SCAN+rVV10", "program": "our DFT code", "energy_above_hull_meV_per_atom": 97, "magnetic_order": "antiferromagnetic"}, "notes_on_the_results": {"notes": ["Part of Pb 6p lies far down, among the s bands, which pull its lower mark down to −10.6 eV, and can pull its centre too, which comes out at −3.19 eV, so neither is given as a value.", "Part of Np 6d lies far down, among the s bands, which pull its lower mark down to −11.9 eV, and can pull its centre too, which comes out at −3.96 eV, so neither is given as a value.", "The highest energy at which Cs 5p holds most of the states is −7.74 eV, and the next band begins 0.15 eV above that."]}, "run_times": {"this_property": ["Our DFT code, r²SCAN+rVV10 single point with density of states (28 atoms, 3×3×3 k-mesh, 210-point k-mesh for the density of states, spin-polarised): 6.8 min on 16 vCPUs (AMD EPYC)."]}}